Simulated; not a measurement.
{"formula": "BaCu2ZrSe4", "space_group": "I222", "property": "phonon spectrum", "method": {"name": "harmonic phonons by finite displacements in r²SCAN+rVV10", "program": "Our DFT code for the forces and phonopy 4.13 for the interpolation, with our own scripts for the force constants and sums", "known_error": "In our tests of r²SCAN, 11 of 136 crystals with a measured structure had an imaginary mode, and in 7 crystals whose lowest mode was at 20i to 73i cm⁻¹, VASP's lay within 9 cm⁻¹ of it."}, "notes": ["The force constants are from frozen waves at 5 distinct wavevectors, on a superlattice that is at least 12 Å across.", "The LO–TO splitting is from Born charges and ε∞ found by perturbation theory in our DFT code with r²SCAN.", "The optical frequencies at Γ are without the shift of the longitudinal modes.", "The zone's boundary is listed only where a wave doubles the cell.", "The dispersion's lines are in the reciprocal axes of the conventional cell, and run from Γ up to the wave that doubles the primitive cell. A point with * is interpolated, which is least sure for the lowest branches, and can make a real mode imaginary. At ζ = 0 the longitudinal modes have their shift for that direction.", "A negative frequency is an imaginary one.", "Wavevectors q are in the reciprocal axes of the conventional cell.", "The remaining notes are on the crystal's structure and ground state.", "r²SCAN+rVV10 puts Cu's and Ag's filled d levels too high, so such a compound's gap is typically 0.6 to 1.1 eV too narrow, and can close."], "caution": "Some of these results are doubtful; see the notes after them.", "values": {"has_imaginary_modes": true, "most_imaginary_frequency_cm-1": -24, "most_imaginary_at": "q = (0, 0, 1)", "highest_frequency_cm-1": 288, "optical_frequencies_at_gamma_cm-1": [-13, -11, 35, 36, 59, 88, 97, 97, 103, 105, 117, 126, 146, 176, 183, 208, 252, 261, 268, 276, 278], "highest_longitudinal_frequency_at_gamma_cm-1": 286, "frequencies_at_zone_boundary_cm-1": {"q = (0, 0, 1)": [-24, 28, 30, 40, 49, 53, 54, 64, 80, 83, 96, 99, 101, 107, 121, 152, 153, 193, 217, 258, 261, 276, 285, 287], "q = (1/2, 0, 1/2)": [-20, 26, 31, 45, 50, 56, 60, 69, 70, 83, 84, 98, 101, 117, 123, 150, 169, 182, 213, 262, 267, 270, 278, 283], "q = (0, 1/2, 1/2)": [-19, 18, 32, 38, 44, 50, 58, 59, 75, 89, 93, 99, 101, 120, 121, 151, 170, 185, 212, 257, 262, 270, 278, 288], "q = (1/2, 1/2, 0)": [-17, 25, 32, 38, 39, 53, 55, 69, 70, 84, 92, 96, 111, 114, 123, 151, 170, 182, 212, 262, 266, 272, 277, 282]}, "dispersion_cm-1": {"(ζ, 0, 0)": {"ζ = 0": [-13, -2, 0, 0, 0, 36, 38, 59, 88, 97, 98, 103, 109, 117, 126, 146, 176, 183, 208, 261, 267, 275, 276, 278], "ζ = 1/4*": [-20, 14, 21, 30, 38, 42, 53, 62, 74, 85, 95, 99, 111, 112, 128, 148, 178, 180, 209, 263, 269, 273, 277, 278], "ζ = 1/2*": [-22, 27, 31, 36, 47, 57, 59, 61, 70, 84, 88, 95, 109, 114, 123, 150, 171, 180, 214, 266, 266, 271, 279, 282], "ζ = 3/4*": [-23, 28, 31, 32, 50, 57, 59, 62, 77, 87, 88, 96, 106, 113, 118, 152, 158, 189, 216, 260, 263, 277, 279, 287], "ζ = 1": [-24, 28, 30, 40, 49, 53, 54, 64, 80, 83, 96, 99, 101, 107, 121, 152, 153, 193, 217, 258, 261, 276, 285, 287]}, "(0, ζ, 0)": {"ζ = 0": [-11, 0, 0, 0, 19, 35, 36, 62, 89, 97, 97, 103, 105, 126, 126, 146, 176, 183, 208, 252, 267, 268, 278, 285], "ζ = 1/4*": [-8, 15, 16, 20, 30, 36, 43, 62, 82, 91, 98, 102, 105, 123, 124, 148, 179, 180, 210, 253, 267, 268, 279, 285], "ζ = 1/2*": [-10, 8, 28, 32, 47, 48, 53, 63, 73, 84, 95, 97, 106, 117, 122, 151, 170, 185, 213, 255, 265, 272, 281, 285], "ζ = 3/4*": [-21, 21, 32, 44, 48, 53, 53, 61, 80, 83, 93, 96, 105, 109, 121, 153, 158, 191, 216, 257, 262, 275, 283, 287], "ζ = 1": [-24, 28, 30, 40, 49, 53, 54, 64, 80, 83, 96, 99, 101, 107, 121, 152, 153, 193, 217, 258, 261, 276, 285, 287]}, "(0, 0, ζ)": {"ζ = 0": [-13, -11, 0, 0, 0, 35, 38, 59, 88, 97, 103, 103, 105, 117, 138, 146, 176, 184, 208, 252, 261, 276, 278, 286], "ζ = 1/4*": [-21, 7, 16, 20, 25, 40, 41, 61, 85, 93, 95, 104, 107, 116, 136, 146, 172, 187, 210, 253, 261, 276, 279, 284], "ζ = 1/2*": [-24, 24, 27, 29, 30, 52, 57, 66, 79, 83, 89, 102, 106, 112, 131, 147, 165, 190, 214, 256, 262, 276, 282, 283], "ζ = 2/3*": [-24, 28, 29, 33, 38, 58, 58, 67, 77, 85, 86, 100, 105, 108, 127, 148, 160, 192, 216, 257, 262, 276, 284, 285], "ζ = 3/4*": [-24, 29, 29, 36, 42, 55, 60, 65, 78, 83, 90, 100, 104, 106, 125, 149, 158, 192, 216, 257, 261, 276, 284, 286], "ζ = 1": [-24, 28, 30, 40, 49, 53, 54, 64, 80, 83, 96, 99, 101, 107, 121, 152, 153, 193, 217, 258, 261, 276, 285, 287]}}, "density_of_states": {"bin_width_cm-1": 20, "percent_of_modes": [2, 11, 11, 9, 12, 9, 4, 4, 4, 4, 4, 0, 2, 14, 5], "percent_imaginary": 4.2}, "mean_frequency_cm-1": null, "zero_point_energy_meV_per_atom": null, "vibrational_entropy_J_per_K_mol_atoms": null, "isochoric_heat_capacity_J_per_K_mol_atoms": null}, "structure": {"cell": {"a": 6.406, "b": 7.742, "c": 8.536}, "sites": [["Ba", "2a", 0, 0, 0], ["Cu", "4j", 0, 0.5, 0.1436], ["Zr", "2c", 0, 0, 0.5], ["Se", "8k", 0.2242, 0.1869, 0.3208]], "relaxed_in": "r²SCAN+rVV10", "starting_structure": "a calculated one from the Alexandria database"}, "ground_state": {"method": "r²SCAN+rVV10", "program": "our DFT code", "energy_above_hull_meV_per_atom": 136, "magnetic_order": "none"}, "notes_on_the_results": {"notes": ["There are imaginary modes at 5 of the 5 wavevectors that were calculated. The lowest calculated mode is 24i cm⁻¹ at the zone-boundary point q = (0, 0, 1). It has 94% of its kinetic energy on Cu. Cu moves furthest. So the crystal would probably distort at 0 K, unless zero-point motion prevents it. Heat can make such a structure stable, which harmonic phonons can't show.", "The sums over the modes don't count as values, since they need every mode to be real. With every imaginary mode, which is 4.2% of all, taken as a real one of the same size, the sums over the zone give a mean frequency of 129 cm⁻¹, a zero-point energy of 23.9 meV per atom, and at 298 K an entropy of 44.7 and a heat capacity of 23.8 J/(K·mol of atoms). The lowest gap in the spectrum runs from 138 to 146 cm⁻¹.", "The remaining notes are on the crystal's structure and ground state.", "The crystal lies 136 meV per atom above another structure of this formula, one from our own calculations in space group C2/m."]}, "run_times": {"this_property": ["Our DFT code, r²SCAN+rVV10 single point (8 atoms, 128 k-points): 35 s on 4 vCPUs (Intel Xeon).", "Our DFT code, r²SCAN+rVV10 single point, 57 runs: from 7 s (8 atoms, 128 k-points) to 38 s (16 atoms, 64 k-points) on 16 vCPUs, summing to 14 min.", "Our DFT code, r²SCAN DFPT permittivity and Born charges with their ground state (8 atoms, 96 k-points, further k-points of its own for the field's response): 26 s on 16 vCPUs (AMD EPYC).", "phonopy, phonon spectrum and thermal properties from given force constants (8 atoms): 2 s on 4 vCPUs (AMD EPYC).", "phonopy, phonon density of states from given force constants (8 atoms): 2 s on 4 vCPUs (AMD EPYC).", "phonopy, phonon dispersion from given force constants (8 atoms): 2 s on 4 vCPUs (AMD EPYC).", "Together these used 3.9 vCPU-hours."]}}